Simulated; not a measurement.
{"formula": "Pd2S3", "space_group": "Pmmn", "property": "relaxed structure and formation energy", "method": {"name": "r²SCAN+rVV10", "program": "dft", "known_error": "On layered crystals in our tests, it missed measured formation enthalpies by 0.08 eV per atom and volumes by 1.9% on average. Its competing phases and elements may have used one too. Put on one zero, their energies agreed within 0.13 meV per atom in nine of ten, but about one magnetic run in fifty ended in another state."}, "notes": ["A learned potential took the relaxation's first steps, and DFT finished it. No distortion of lower symmetry was looked for, except any that an order of spins or orbitals brings, so the crystal may be unstable against one.", "The hull is built from a list of measured and predicted phases of these elements, in the same method. Most of those were relaxed by a learned potential and then loosely by DFT, which in a few left the potential's cell as it was.", "In our tests the cohesive energies of 22 transition metals missed by 0.4 eV per atom on average, and a compound carries its elements' errors in proportion.", "A label such as S1 counts that element's sites, in the structure's order.", "Our list of phases has no other structure of this formula, so none was compared."], "caution": "Some of these results are doubtful; see the notes after them.", "values": {"formation_energy_eV_per_atom": -0.308, "energy_above_hull_meV_per_atom": 85, "cohesive_energy_eV_per_atom": 3.93, "band_gap_eV": 0.24, "gap_is_direct": false, "least_direct_gap_eV": 0.57, "density_g_per_cm3": 4.84, "volume_Å3_per_atom": 21.21, "magnetic_order": "none", "dimensions_of_bonding": 2, "is_polar": false, "nearest_neighbours_Å": {"S–S": 2.08, "Pd–S": 2.33}, "neighbours": {"Pd": "4 S (2 at 2.33 and 2 at 2.40 Å) and 4 Pd (2 at 2.86 and 2 at 2.90 Å) [PdS₄ square, angles 87 to 93°]", "S1": "4 Pd at 2.40 Å", "S2": "1 S at 2.08 Å and 2 Pd at 2.33 Å"}, "lowest_mixture_of_other_formulas": [{"formula": "PdS2", "space_group": "Pbca", "share_of_atoms": 0.6, "formation_energy_eV_per_atom": -0.343, "structure_is_from": "the Materials Project"}, {"formula": "PdS", "space_group": "P4_2/m", "share_of_atoms": 0.4, "formation_energy_eV_per_atom": -0.469, "structure_is_from": "the Materials Project"}], "energy_above_that_mixture_meV_per_atom": 85}, "structure": {"origin_choice": 2, "cell": {"a": 5.713, "b": 5.791, "c": 6.409}, "sites": [["Pd", "4c", 0, 0, 0], ["S", "2a", 0.25, 0.25, 0.2001], ["S", "4e", 0.25, 0.0701, 0.7194]], "relaxed_in": "r²SCAN+rVV10", "before_relaxation": {"source": "a calculated one from the Open Quantum Materials Database", "space_group": "Pmmn", "origin_choice": 2, "cell": {"a": 5.781, "b": 5.906, "c": 6.815}, "sites": [["Pd", "4c", 0, 0, 0], ["S", "2a", 0.25, 0.25, 0.1879], ["S", "4e", 0.25, 0.0732, 0.736]]}}, "notes_on_the_results": {"notes": ["With a gap as narrow as this crystal's, r²SCAN+rVV10 can put the wrong valley lowest, as it does in Ge.", "In a separate calculation of its elastic constants at 0 K, a strain lowered the structure's energy, so it came out mechanically unstable. These values are for it undistorted.", "The strongest bonds, judged by their lengths, form layers, and the shortest contact between those is S–S at 3.49 Å.", "The formation energy is relative to fcc Pd (ferromagnetic in r²SCAN+rVV10, unlike the real metal; the moments lower it by about 10 meV per atom) and orthorhombic S₈.", "No moments survive from a start with parallel spins.", "The band gap is indirect, from Γ to the zone-boundary point k = (0.5, 0.5, 0.5). The least direct gap lies at Γ. Here k is in the reciprocal axes of the conventional cell.", "In r²SCAN+rVV10, a gap as narrow as this crystal's is often half the real one, or less."]}, "run_times": {"relaxation_and_ground_state": ["The learned potential PET-MAD, first guess at the structure, which DFT may not use (10 atoms): 12 s on 4 vCPUs (Intel Xeon).", "r²SCAN+rVV10 single point, 4 runs (10 atoms): from 6 s (54 k-points, light settings) to 17 s (256 k-points) on 4 vCPUs (AMD EPYC), summing to 43 s.", "r²SCAN+rVV10 relaxation, 3 runs (10 atoms): from 5 s (200 k-points, 2 steps) to 11 s (160 k-points, 7 steps) on 16 vCPUs (AMD EPYC), summing to 24 s.", "r²SCAN+rVV10 single point with band energies (10 atoms, 120 k-points, bands at 139 k-points): 7 s on 16 vCPUs (Intel Xeon).", "r²SCAN+rVV10 single point with band energies (10 atoms, 120 k-points, bands at 16 k-points): 11 s on 4 vCPUs (AMD EPYC).", "Together these used 13 vCPU-minutes."]}}